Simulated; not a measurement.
{"formula": "La2NiSb4", "space_group": "P-4m2", "property": "Mössbauer parameters", "of": {"nucleus": "121Sb"}, "method": {"name": "r²SCAN+rVV10", "program": "dft", "known_error": "In our tests its isomer shifts missed 16 measured ones by 0.5 mm/s on average, and its quadrupole couplings missed 83 measured ones of various elements, three of them Sb's, by 10% in the median."}, "notes": ["The parameters are for atoms at rest. Velocities are for the γ ray of 37.13 keV. The coupling is eQVzz, for the ground level's tabulated quadrupole moment Q of −543 mb (Stone, IAEA, INDC(NDS)-0833, 2021). A site's number counts its element's sites in the structure's order.", "The isomer shift is against InSb, from the density at the nucleus by a straight line that is fitted to the measured shifts of 16 sites. In our tests that line put InSb itself at +0.47 mm/s, and not at zero. How well it ranks similar crystals hasn't been tested.", "Spin–orbit coupling is left out, which can move the gradients at and beside Sb. In our tests it moved some heavy elements' by next to nothing, and Bi's in Bi₂Se₃ by over half."], "structure": {"cell": {"a": 4.39, "c": 9.921}, "sites": [["La", "2g", 0, 0.5, 0.2361], ["Ni", "1a", 0, 0, 0], ["Sb", "1c", 0.5, 0.5, 0.5], ["Sb", "1d", 0, 0, 0.5], ["Sb", "2g", 0, 0.5, 0.8824]], "relaxed_in": "r²SCAN+rVV10", "starting_structure": "a guess, made by putting other elements into another crystal's structure, and relaxing or resizing it with learned potentials"}, "values": {"sites": {"Sb1": {"isomer_shift_mm_per_s": -0.9, "quadrupole_coupling_mm_per_s": 18.45, "Vzz_1e21_V_per_m2": -42.1, "asymmetry": 0, "Vzz_axis": "along c"}, "Sb2": {"isomer_shift_mm_per_s": -1.3, "quadrupole_coupling_mm_per_s": 19.03, "Vzz_1e21_V_per_m2": -43.4, "asymmetry": 0, "Vzz_axis": "along c"}, "Sb3": {"isomer_shift_mm_per_s": 0.93, "quadrupole_coupling_mm_per_s": -3.59, "Vzz_1e21_V_per_m2": 8.18, "asymmetry": 0.35, "Vzz_axis": "along c"}}, "mean_isomer_shift_mm_per_s": -0.09}, "ground_state": {"method": "r²SCAN+rVV10", "program": "dft", "energy_above_hull_meV_per_atom": 11, "magnetic_order": "none"}, "notes_on_the_results": {"notes": ["By Löwdin's projections, Sb1's valence shell holds 1.66 s and 3.41 p electrons, of which the p orbital along the axis of Vzz holds 1.41 electrons, and the two across it 1.00 each on average; Sb2's valence shell holds 1.67 s and 3.36 p electrons, of which the p orbital along the axis of Vzz holds 1.40 electrons, and the two across it 0.98 each on average; Sb3's valence shell holds 1.58 s and 3.67 p electrons, of which the p orbital along the axis of Vzz holds 1.19 electrons, and the two across it 1.24 each on average. These counts move charge from anions to cations, so they compare only between sites with like neighbours, and to about 0.03 electron. In our tests such counts followed large changes of a gradient, but not always those of about 10%. In a few test crystals an s electron was worth about −19 mm/s of shift, and a p electron +1."]}, "run_times": {"this_property": ["r²SCAN+rVV10 single point with electric field gradients, 2 runs (7 atoms): 22 s (2,028 k-points) and 23 s (968 k-points) on 16 vCPUs (AMD EPYC).", "r²SCAN+rVV10 single point (7 atoms, 486 k-points): 42 s on 4 vCPUs (AMD EPYC).", "Together these used 15 vCPU-minutes."]}}